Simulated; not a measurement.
{"formula": "TbB12", "space_group": "Fm-3m", "property": "optical response and colour of a metal", "method": {"name": "r²SCAN", "program": "our DFT code", "known_error": "In our tests on 21 metals, its reflectance near 633 nm missed the measured one by 4 percentage points in the median, but by 19 to 28 in copper, TiN and AuAl₂, and in an earlier test by 38 in VN."}, "notes": ["The spectrum is that of independent particles, without local fields or spin–orbit coupling. The free electrons' damping isn't calculated, but taken as 0.1 eV. The transitions between bands are smeared by 0.1 eV, and their lifetimes, which would smooth peaks and dips, are left out.", "A reflectance is a flat surface's at normal incidence, and the colour is that of its mirror reflection in daylight. They and ε are means over polarisations. The film is free-standing and has that mean ε, and the sunlight is AM1.5G. The sphere is far smaller than the wavelength, and a value for a range is a mean over photon energy.", "The 4f electrons of Tb are held in the core, so every transition from or to them is missing.", "The lowest plasmon is taken as the first energy at which ε₁ rises through zero with an ε₂ under 2, or under 5 if that zero is sharp. The strongest peak of energy loss can lie far higher.", "The remaining notes are on the crystal's structure and ground state.", "Tb is calculated as trivalent, with its 4f electrons held in the core, so their moment and levels are left out. Its PAW file is pslibrary's, regenerated with an added f projector that was set by agreement with VASP."], "structure": {"cell": {"a": 7.497}, "sites": [["Tb", "4a", 0, 0, 0], ["B", "48i", 0.5, 0.1688, 0.1688]], "relaxed_in": "r²SCAN", "starting_structure": "a calculated one from the Materials Project"}, "values": {"unscreened_plasma_energy_of_free_electrons_eV": 5.4, "lowest_plasmon_eV": 1.55, "interband_onset_eV": null, "width_of_clear_window_above_plasmon_eV": 0.0, "reflectance_percent": {"450 nm": 36, "550 nm": 33, "633 nm": 29, "650 nm": 27}, "permittivity_at_633_nm": {"ε1": 7.9, "ε2": 5.7}, "interband_ε2": {"0.5 eV": 6.3, "0.75 eV": 6.2, "1 eV": 6.1, "1.25 eV": 2.4, "1.5 eV": 1.3, "2 eV": 5.8, "3 eV": 9.2, "5 eV": 7.2}, "colour_CIELAB": {"L*": 64, "a*": -2, "b*": -5, "C*": 5}, "sunlight_absorbed_by_an_opaque_piece_percent": 52, "daylight_through_a_10_nm_film_percent": 46, "absorption_of_a_small_sphere_in_water_um2_per_um3": {"400 to 700 nm": 11, "700 to 1350 nm": 17}, "mean_interband_ε2_from_800_to_2500_nm": 4.5}, "ground_state": {"method": "r²SCAN", "program": "our DFT code", "energy_above_hull_meV_per_atom": 0, "magnetic_order_without_4f_moments": "none"}, "notes_on_the_results": {"notes": ["With the transitions between bands, the lowest plasmon lies at 1.55 eV, where the mean ε₁ rises through zero and ε₂, with the free electrons' part, is 1.9.", "Up to 8 eV, the mean ε₂ of the transitions between bands has local peaks of 13 at 3.9 eV, 9.1 at 5.3 eV and 9.6 at 6.8 eV. It is already over 1 at 0.3 eV, the lowest energy that is looked at, so no onset is given. It is over 1 at the plasmon, so no clear window, in which it would stay under 1, opens there.", "Between 0.5 and 5 eV, a small sphere of it in water absorbs with its most prominent peak at 1.43 eV, where its cross-section for each volume is 59 μm² per μm³ and ε is −3.2 + 2.5i. The sphere's plasmon needs ε₁ near −3.5 and a small ε₂."]}, "run_times": {"this_property": ["Our DFT code, r²SCAN single point with independent-particle optics (13 atoms, 8×8×8 k-mesh, 44 empty bands): 75 s on 4 vCPUs (AMD EPYC)."]}}